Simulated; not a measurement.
{"formula": "SrLa2Te4", "space_group": "Imma", "property": "Bader charges", "method": {"name": "r²SCAN+rVV10, with Bader's analysis of the density", "program": "our DFT code", "known_error": "In our tests on over 100 crystals, our DFT code's and VASP's mean charges of an element differed by 0.01 e in the median, and by about 0.3 e at most, in perchlorates, where our DFT code's match a calculation with all the electrons."}, "notes": ["Sites are numbered by element in the order of the structure's list, and are given only where an element's atoms differ by 0.05 e or more.", "A Bader charge is not an oxidation state: in a salt it's usually smaller, and in an alloy it also counts how the atoms share the space.", "Our own script averages the atoms' charges, and gives any maximum of the density on a bond between two like atoms of a non-metal or metalloid to those atoms.", "The values leave out spin–orbit coupling.", "The remaining notes are on the crystal's structure and ground state.", "The gap in r²SCAN+rVV10 is typically 20 to 30% too narrow, by our tests.", "With spin–orbit coupling a gap in r²SCAN+rVV10 is usually too narrow, so it needn't be nearer the real one than the gap without."], "values": {"mean_charges_e": {"Sr": 1.48, "La": 1.75, "Te": -1.24}, "charges_of_unlike_sites_e": {"Te1": -1.21, "Te2": -1.28}, "mean_basin_volumes_Å3": {"Sr": 20.7, "La": 23.7, "Te": 52.2}}, "structure": {"cell": {"a": 9.306, "b": 9.302, "c": 12.926}, "sites": [["Sr", "4a", 0, 0, 0], ["La", "4b", 0, 0, 0.5], ["La", "4c", 0.25, 0.25, 0.25], ["Te", "8h", 0, 0.0096, 0.2541], ["Te", "8i", 0.2434, 0.25, 0.5022]], "relaxed_in": "r²SCAN+rVV10", "starting_structure": "a calculated one from the Alexandria database"}, "ground_state": {"method": "r²SCAN+rVV10", "program": "our DFT code", "energy_above_hull_meV_per_atom": 87, "magnetic_order": "none"}, "notes_on_the_results": {"notes": ["The remaining notes are on the crystal's structure and ground state.", "The crystal lies 87 meV per atom above another structure of this formula, one built by analogy in space group I-42d."]}, "run_times": {"this_property": ["Our DFT code, r²SCAN+rVV10 single point with Bader charges (14 atoms, 72 k-points): 54 s on 4 vCPUs (Intel Xeon)."]}}